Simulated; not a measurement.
{"series": "Knocking atoms off amorphous HfO₂ with 6.7 OH per nm², then modified (added HF: 1 in the cell, or 0.8 per nm²), along the normal", "what_changes": "the kicked atoms", "about": "These values are gathered from the members' own records, and the series may have further members that aren't given here. A pair of members is compared in the methods that have both. The methods disagree on it if two put it in opposite orders, each by more than any stated margin, and it's otherwise too close to tell if one is within that margin. Signs are counted likewise. A percentage is null where the mean size is within the margin. Agreement between methods doesn't show that they're right.", "quantities": [{"quantity": "the least kick that takes it off, in eV", "methods_and_checks": ["Molecular dynamics in r²SCAN in VASP, on few k-points, with each threshold found to within 3%. Where surfaces are compared, each has one site, chosen for its few bonds to the host, and beside a foreign atom if any is. It needn't be the easiest site. A group's atoms all get the same velocity, and the threshold for a recoil of just one of them could be quite different. A sample was searched again in other functionals. Three thresholds in r²SCAN were checked against electron-beam damage. A threshold's largest part is the energy to free an atom, which was checked by 24 elements' cohesive energies, without zero-point or spin–orbit terms. In r²SCAN those are a mean of 0.36 eV (6%) off, and the differences between elements 0.51 eV (25%), of which 94% have the right sign. The three thresholds meet the marks that were set beforehand, and those differences miss theirs, of 20%. Neither check has a surface of this sort, so it's unchecked."], "members": [{"member": "F from atom 103, with 1 bond to Hf", "note": "Its own record lists doubts.", "r²SCAN": 8.5}, {"member": "HfF(OH₂) from atom 63, with 5 bonds to O", "note": "HfF(OH)₃ leaves. Its own record lists doubts.", "r²SCAN": 12.2}]}, {"quantity": "the frozen removal energy, in eV", "methods_and_checks": ["In VASP, on few k-points. The energy to take the kicked atoms far away with every atom frozen, theirs and the slab's, as single points on the r²SCAN structure. The slab and the free atoms are each neutral, and each the lowest that a few starting spins led to. The other methods start from r²SCAN's electronic states, and only rVV10 has long-range dispersion. Nothing relaxes, so it's more than a desorption energy. It can't be measured."], "members": [{"member": "F from atom 103, with 1 bond to Hf", "note": "Its own record lists doubts.", "r²SCAN": 7.36, "r²SCAN+rVV10": 7.39, "PBEsol": 7.61, "RPBE": 6.96, "HSE06": 7.16}, {"member": "HfF(OH₂) from atom 63, with 5 bonds to O", "note": "Its own record lists doubts.", "r²SCAN": 20.61, "r²SCAN+rVV10": 20.97, "PBEsol": 20.12, "RPBE": 17.92, "HSE06": 20.87}], "agreement": {"margin": 0.1, "all methods": {"on_each_member's_sign": {"agree": 2, "disagree": 0}, "on_each_pair's_order": {"agree": 1, "disagree": 0}}, "r²SCAN+rVV10 against r²SCAN": {"on_each_member's_sign": {"agree": 2, "disagree": 0}, "on_each_pair's_order": {"agree": 1, "disagree": 0}, "mean_difference": 0.195, "mean_absolute_difference_as_percent_of_the_mean_size": 1.4, "mean_absolute_difference_in_changes_between_members_as_percent_of_their_mean_size": 2.5}, "PBEsol against r²SCAN": {"on_each_member's_sign": {"agree": 2, "disagree": 0}, "on_each_pair's_order": {"agree": 1, "disagree": 0}, "mean_difference": -0.12, "mean_absolute_difference_as_percent_of_the_mean_size": 2.6, "mean_absolute_difference_in_changes_between_members_as_percent_of_their_mean_size": 5.6}, "RPBE against r²SCAN": {"on_each_member's_sign": {"agree": 2, "disagree": 0}, "on_each_pair's_order": {"agree": 1, "disagree": 0}, "mean_difference": -1.54, "mean_absolute_difference_as_percent_of_the_mean_size": 11.0, "mean_absolute_difference_in_changes_between_members_as_percent_of_their_mean_size": 17.3}, "HSE06 against r²SCAN": {"on_each_member's_sign": {"agree": 2, "disagree": 0}, "on_each_pair's_order": {"agree": 1, "disagree": 0}, "mean_difference": 0.03, "mean_absolute_difference_as_percent_of_the_mean_size": 1.6, "mean_absolute_difference_in_changes_between_members_as_percent_of_their_mean_size": 3.5}}}]}